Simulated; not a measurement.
{"formula": "BaGeSi3O9", "space_group": "P-6c2", "property": "point defect", "of": {"defect": "O vacancy", "site": ["O", "6k", 0.4075, 0.2635, 0.25]}, "method": {"name": "HSE06 supercell at one k-point, with the atoms held where r²SCAN left them after a search in PBEsol, and corrected for its size", "program": "VASP 6.6.1, with our DFT code for the band gap and the permittivities, and pydefect 0.10.1 for the correction", "known_error": "Seven anion vacancies' levels were 0.5 eV from measured ones on average."}, "notes": ["Charges from +2 to 0 were calculated, in a supercell of 84 atoms whose images lie 9.6 Å apart. There, at one mean-value k-point, away from Γ, VASP relaxed nine defect structures with PBEsol, and then, with r²SCAN, the best at each charge that the defect held. A relaxation stops, often at its first step in the second functional, once it is predicted to gain under 4 meV more in the first or 8 meV in the second, and that gain is counted. One that runs out of steps may have up to 50 meV left. The size correction (after Kumagai and Oba) uses a static permittivity of 7.6 to 8.5 by axis. Of two sites it is on the one that is lowest at a charge of +2, by 0.16 eV in PBEsol. Its other charges were started only there, and on another site its levels may differ.", "The remaining notes are on the crystal's structure and ground state.", "The gap in r²SCAN is typically 20 to 30% too narrow, by our tests."], "caution": "Some of these results are doubtful; see the notes after them.", "values": {"host_band_gap_eV": 6.0, "stable_charges": [2, 0], "further_charges_may_be_stable": true, "transition_levels": [{"charges": "+2/0", "above_valence_band_eV": 2.55, "below_conduction_band_eV": 3.45}]}, "structure": {"cell": {"a": 6.599, "c": 9.572}, "sites": [["Ba", "2a", 0, 0, 0], ["Ge", "2c", "1/3", "2/3", 0], ["Si", "6k", 0.4529, 0.039, 0.25], ["O", "6k", 0.4075, 0.2635, 0.25], ["O", "12l", 0.1013, 0.4281, 0.1097]], "relaxed_in": "r²SCAN", "starting_structure": "a calculated one from the Materials Cloud three-dimensional crystals database, as copied in the data set Massive Atomic Diversity"}, "ground_state": {"method": "r²SCAN", "program": "our DFT code", "energy_above_hull_meV_per_atom": 0, "magnetic_order": "none"}, "notes_on_the_results": {"notes": ["VASP then ran HSE06 on three of the defect's structures and on the perfect cell, with the atoms held. Those are the states that were stable in r²SCAN or might become so, and the hybrid hasn't tested any other charge. The valence-band top is the perfect cell's highest level, moved by r²SCAN's step from its k-point to the true top, and the gap of 6.0 eV is HSE06's by our DFT code.", "As the Fermi level rises through the gap, the defect's charge goes from +2 to 0. (+2/0) lies 2.55 eV above the valence-band top and 3.45 eV below the conduction-band bottom. It takes more than one electron at once, but there the charge +1 lies 0.08 eV higher, so near that a negative U isn't shown. No negative state was found to be stable in the gap.", "Counting from the valence-band top, the study from r²SCAN's energies, in the same gap, has (+2/+1) at 2.53 eV; (+1/0) at 2.54 eV.", "At a charge of +2, its 2 nearest Si (at first 1.65 Å away) move by 0.4 to 0.9 Å outwards. At a charge of 0, its 2 nearest Si (at first 1.65 Å away) move about 0.2 Å inwards.", "No run was made at a negative charge, since the search stops where PBEsol shows no level of the defect's own for more electrons, so such a state isn't ruled out.", "HSE06 often makes so wide a gap too narrow, by a few tenths of an eV or, in the widest, by over 2 eV, so levels may lie further from one edge or both than is given, and one just inside the true gap may be missed."]}, "run_times": {"this_property": ["Our DFT code, r²SCAN single point (28 atoms, 48 k-points): 13 s on 4 vCPUs (AMD EPYC).", "Our DFT code, HSE06 single point with band energies (28 atoms, 18 k-points, bands at 1 k-point): 77 s on 16 vCPUs (AMD EPYC).", "Our DFT code, r²SCAN single point with band energies (28 atoms, 75 k-points, bands at 4 k-points): 19 s on 4 vCPUs (AMD EPYC).", "Our DFT code, r²SCAN DFPT Γ-point phonons, permittivity and Born charges with their ground state (28 atoms, 48 k-points, further k-points of its own for the field's response): 85 s on 16 vCPUs (AMD EPYC).", "pydefect, finite-size charge corrections, 9 runs: 2 to 3 s each on 4 vCPUs, summing to 21 s.", "Its runs, timed or not, include those on the perfect crystal, and the semilocal search for the defect's structures."]}}